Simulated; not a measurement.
{"formula": "Al4Sb3As", "space_group": "P-43m", "property": "point defect", "of": {"defect": "Sb on As's site"}, "method": {"name": "r²SCAN+rVV10 supercell at one k-point, searched from several starting structures in PBEsol, corrected for its size, and set against HSE06's band edges, with the energies of the states that are stable or nearly so from a larger supercell of 96 atoms", "program": "VASP 6.6.1, with our DFT code for the band edges and the permittivity, and pydefect 0.10.1 for the correction", "known_error": "This sort of defect wasn't checked systematically, but donors' levels deeper than 0.1 eV were 0.4 eV from measured ones on average, and anion vacancies' 0.6 eV; formation energies were 0.5 eV off for Schottky and Frenkel pairs, nearly all in halides, and a like calculation of neutral oxygen vacancies was 0.8 eV off; those tests had no larger supercell."}, "notes": ["Charges from +2 to −2 were calculated, in a supercell of 48 atoms whose images lie 10.5 Å apart. There, at one mean-value k-point, away from Γ, VASP relaxed 13 defect structures with PBEsol, and then, with r²SCAN+rVV10, the best at each charge that the defect held. A relaxation stops, often at its first step in the second functional, once it is predicted to gain under 4 meV more in the first or 8 meV in the second, and that gain is counted. One that runs out of steps may have up to 50 meV left. The size correction (after Kumagai and Oba) uses a static permittivity of 11.3.", "An electron that might trap itself beside it wasn't sought. Only the nearest neighbours are listed, so longer bonds may be left out.", "The remaining notes are on the crystal's structure and ground state.", "Without spin–orbit coupling, a narrow gap in r²SCAN+rVV10 of a compound of Sb, Te, Hg or Tl can be too wide as well as too narrow.", "With spin–orbit coupling a gap in r²SCAN+rVV10 is usually too narrow, so it needn't be nearer the real one than the gap without."], "caution": "Some of these results are doubtful; see the notes after them.", "structure": {"cell": {"a": 6.035}, "sites": [["Al", "4e", 0.2402, 0.2402, 0.2402], ["Sb", "3c", 0, 0.5, 0.5], ["As", "1a", 0, 0, 0]], "relaxed_in": "r²SCAN+rVV10", "starting_structure": "an ordered model of a disordered alloy, made by putting other elements into a structure from the Materials Project or the Crystallography Open Database and relaxing it with the learned potential PET-OMat"}, "values": {"host_band_gap_eV": 1.42, "stable_charges": [0], "transition_levels": [], "formation_energy_with_fermi_level_at_valence_band_top_eV": {"0": -0.15}, "formation_energy_with_fermi_level_in_mid_gap_eV": -0.15, "growth_for_these_energies": {"favours_the_defect": "most", "chemical_potentials_from_elements_at_0_K_eV": {"Sb": 0.0, "As": -0.74}, "in_equilibrium_with": ["the phases into which the crystal would decompose, in its place", "solid AlSb from the Materials Project"]}}, "ground_state": {"method": "r²SCAN+rVV10", "program": "our DFT code", "energy_above_hull_meV_per_atom": 25, "magnetic_order": "none"}, "notes_on_the_results": {"notes": ["Its formation energy is below zero at every Fermi level, so either the crystal takes up this defect in bulk, or a competing phase that would limit it isn't listed.", "Aligned by the mean electrostatic potential, HSE06's valence-band top lies 0.21 eV below r²SCAN+rVV10's, and its conduction-band bottom 0.08 eV above r²SCAN+rVV10's, whose gap is 1.13 eV with the supercell's settings. These values leave out spin–orbit coupling, which narrows the ground state's gap by 0.18 eV. Unless it is said below, a deep level stays put while those edges move, so its depth changes by that edge's shift.", "With r²SCAN+rVV10, VASP also relaxed the states that are stable or nearly so in a larger supercell, of 96 atoms whose images lie 14.8 Å apart, and corrected them likewise. That changed their energies by 0.00 eV at 0. The results include those changes, while the structures and any other state's energy are the first cell's. Counting from the valence-band top, the first cell alone gave no level in the gap.", "The defect is neutral at every Fermi level, with no level in the gap.", "At a charge of 0, it has 4 Al at 2.66 Å, where As had 4 Al at 2.51 Å.", "These energies put the crystal 25 meV per atom above its competing phases of other formulas, which is within the functional's error, so it is taken as level with them, which narrows the chemical potentials' range or fixes them."]}, "run_times": {"this_property": ["Our DFT code, r²SCAN single point, 2 runs (8 atoms): 6 s (54 k-points) and 7 s (256 k-points) on 4 vCPUs (AMD EPYC).", "Our DFT code, r²SCAN single point with band energies, 3 runs (8 atoms): from 5 s (54 k-points, bands at 4 k-points) to 6 s (5×5×5 k-mesh, bands at 4 k-points) on 4 vCPUs (AMD EPYC), summing to 17 s.", "Our DFT code, HSE06 single point with band energies (8 atoms, 5×5×5 k-mesh, bands at 1 k-point): 32 s on 16 vCPUs (AMD EPYC).", "Our DFT code, r²SCAN DFPT Γ-point phonons, permittivity and Born charges with their ground state (8 atoms, 5×5×5 k-mesh, 5×5×5 k-mesh for the density and further k-points of its own for the field's response): 25 s on 16 vCPUs (AMD EPYC).", "pydefect, finite-size charge corrections, 12 runs: 2 to 3 s each on 4 vCPUs, summing to 26 s.", "Its runs, timed or not, include those on the perfect crystal, and any on an element, but not those behind its hull of competing phases."]}}